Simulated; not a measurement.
{"formula": "BaMg2P2", "space_group": "P-3m1", "property": "point defect", "of": {"defect": "Li on Mg's site"}, "method": {"name": "r²SCAN+rVV10 supercell at one k-point, searched from several starting structures in PBEsol, corrected for its size, and set against HSE06's band edges", "program": "VASP 6.6.1, with our DFT code for the band edges and the permittivity, and pydefect 0.10.1 for the correction", "known_error": "Twenty-four acceptors' levels were 0.26 eV from measured ones on average, and mostly too deep, and localised holes were up to 0.8 eV too deep; formation energies were 0.5 eV off for Schottky and Frenkel pairs, nearly all in halides, and a like calculation of neutral oxygen vacancies was 0.8 eV off."}, "notes": ["Charges from +1 to −1 were calculated, in a supercell of 50 atoms whose images lie 10.7 Å apart. There, at one mean-value k-point, away from Γ, VASP relaxed nine defect structures with PBEsol, and then, with r²SCAN+rVV10, the best at each charge that the defect held. A relaxation stops, often at its first step in the second functional, once it is predicted to gain under 4 meV more in the first or 8 meV in the second, and that gain is counted. One that runs out of steps may have up to 50 meV left. The size correction (after Kumagai and Oba) uses a static permittivity of 13.3 to 15.6 by axis.", "Only the nearest neighbours are listed, so longer bonds may be left out.", "The remaining notes are on the crystal's structure and ground state.", "The gap in r²SCAN+rVV10 is typically 20 to 30% too narrow, by our tests."], "caution": "Some of these results are doubtful; see the notes after them.", "structure": {"cell": {"a": 4.354, "c": 7.581}, "sites": [["Ba", "1a", 0, 0, 0], ["Mg", "2d", "1/3", "2/3", 0.3772], ["P", "2d", "1/3", "2/3", 0.7231]], "relaxed_in": "r²SCAN+rVV10", "starting_structure": "a calculated one from the Materials Project"}, "values": {"host_band_gap_eV": 1.79, "stable_charges": [0, -1], "further_charges_may_be_stable": true, "transition_levels": [{"charges": "0/-1", "above_valence_band_eV": 0.26, "below_conduction_band_eV": 1.53}], "formation_energy_with_fermi_level_at_valence_band_top_eV": {"0": 1.14, "-1": 1.4}, "formation_energy_with_fermi_level_in_mid_gap_eV": 0.5, "growth_for_these_energies": {"favours_the_defect": "most", "chemical_potentials_from_elements_at_0_K_eV": {"Li": -0.81, "Mg": -1.12}, "in_equilibrium_with": ["solid Li₂BaP₂ from OQMD"]}, "unpaired_electrons": {"0": 1, "-1": 0}}, "ground_state": {"method": "r²SCAN+rVV10", "program": "our DFT code", "energy_above_hull_meV_per_atom": 0, "magnetic_order": "none"}, "notes_on_the_results": {"notes": ["Aligned by the mean electrostatic potential, HSE06's valence-band top lies 0.28 eV below r²SCAN+rVV10's, and its conduction-band bottom 0.11 eV above r²SCAN+rVV10's, whose gap is 1.40 eV with the supercell's settings. Unless it is said below, a deep level stays put while those edges move, so its depth changes by that edge's shift.", "At the level (0/−1) the hole is localised on a single P (one with 3 Ba, 1 Li and 3 Mg neighbours). Its energy is taken from the orbital that it empties, in the distorted cell with that orbital filled, since r²SCAN would spread it out, and moves with the valence-band top from r²SCAN to HSE06. In our tests holes that spread this far over their neighbours came out 0.2 to 0.3 eV too deep in a cell of the usual size. So this acceptor may really be shallow. It isn't known whether the defect can turn positive, since no starting structure put a second hole into the first one's distortion.", "At a charge of −1, it has 4 P at 2.66 to 2.68 Å and 3 Mg at 3.05 Å, where Mg had 4 P at 2.63 Å and 3 Mg at 3.13 Å. At a charge of 0 the defect has the localised hole. 39% of its orbital is on one P, with 15% on another P nearby. The first P's 3 bonds to Mg, of 2.59 Å, lengthen by 0.02 Å, its bond to Li, of 2.66 Å, lengthens by 0.25 Å, and its 3 bonds to Ba, of 3.23 to 3.26 Å, lengthen by between 0.01 and 0.09 Å.", "The following capture's numbers are only for information, and aren't settled, since the carrier is loosely trapped, and in GaN such a one's emission came out 0.8 eV too low. At a charge of 0 the defect can capture an electron from the conduction-band bottom, which frees 1.53 eV. The atoms then move, by 1.5 amu^½ Å in mass-weighted distance, and give 0.26 eV to phonons, so the emission peaks at 1.27 eV. Of that relaxation, 0.10 eV is the correction for the cell's size, mostly for the ions' polarisation beyond it. The motion and its forces are only those within the cell. By the forces that set off that motion, the phonons' mean energy is 32 meV, and so the Huang–Rhys factor is 8.3. That makes the band 0.22 eV wide at half its height in the cold, and 0.29 eV at 300 K. The two states' parabolas cross 1.5 eV up, which is the classical barrier to capture without light. Any error in HSE06's gap passes into these energies.", "With the Fermi level less than 0.39 eV below the conduction-band bottom its energy is below zero, so it would form until it had pushed the Fermi level back."]}, "run_times": {"this_property": ["Our DFT code, r²SCAN single point, 2 runs (5 atoms): 5 s (81 k-points) and 7 s (375 k-points) on 4 vCPUs (AMD EPYC).", "Our DFT code, r²SCAN single point with band energies, 4 runs (5 atoms): from 4 s (81 k-points, bands at 12 k-points) to 7 s (81 k-points, bands at 68 k-points) on 4 vCPUs (AMD EPYC), summing to 23 s.", "Our DFT code, HSE06 single point (5 atoms, 144 k-points): 18 s on 16 vCPUs (AMD EPYC).", "Our DFT code, r²SCAN DFPT Γ-point phonons, permittivity and Born charges with their ground state (5 atoms, 144 k-points, further k-points of its own for the field's response): 20 s on 16 vCPUs (AMD EPYC).", "pydefect, finite-size charge corrections, 16 runs: 2 to 3 s each on 4 vCPUs, summing to 36 s.", "Its runs, timed or not, include those on the perfect crystal, and any on an element, but not those behind its hull of competing phases."]}}